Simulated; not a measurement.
{"formula": "MnAlO3", "space_group": "P-1", "property": "relaxed structure and formation energy", "method": {"name": "r²SCAN+U (U = 1.7 eV on Mn)", "program": "dft", "known_error": "On oxides and halides with a U in our tests, it missed measured formation enthalpies by 0.03 eV per atom and volumes by 1% on average. Its competing phases and elements may have used any of our builds. Put on one zero, their energies agreed within 0.13 meV per atom in nine of ten, but about one magnetic run in fifty ended in another state."}, "notes": ["A learned potential took the relaxation's first steps, and DFT finished it. No distortion of lower symmetry was looked for, except any that an order of spins or orbitals brings, so the crystal may be unstable against one.", "The hull is built from a list of measured and predicted phases of these elements, in the same method. Most of those were relaxed by a learned potential and then loosely by DFT, which in a few left the potential's cell as it was.", "The energies of the metals with a U, and of O₂, F₂ and Cl₂, each have a shift that is fitted to measured formation enthalpies.", "A label such as O1 counts that element's sites, in the structure's order.", "The formation energy is relative to Mn's fitted energy, fcc Al and O₂'s fitted energy.", "The relaxed crystal is itself among the listed phases, one from the Materials Project.", "In our tests on oxides, the gap in r²SCAN with a U missed measured ones by 0.5 eV on average, and was about as often too wide as too narrow.", "r²SCAN+U can choose the wrong magnetic order, or give one to a crystal that really has none."], "caution": "Some of these results are doubtful; see the notes after them.", "structure": {"cell": {"a": 4.793, "b": 4.921, "c": 5.175, "alpha": 63.66, "beta": 88.92, "gamma": 62.39}, "sites": [["Mn", "2i", 0.1436, 0.216, 0.4415], ["Al", "2i", 0.351, 0.8001, 0.0444], ["O", "2i", 0.0528, 0.9972, 0.2458], ["O", "2i", 0.2856, 0.2655, 0.7592], ["O", "2i", 0.4141, 0.3517, 0.2182]], "relaxed_in": "r²SCAN+U (U = 1.7 eV on Mn)", "before_relaxation": {"source": "a calculated one from the Materials Project", "space_group": "P-1", "cell": {"a": 4.856, "b": 4.972, "c": 5.244, "alpha": 63.54, "beta": 88.93, "gamma": 62.3}, "sites": [["Mn", "2i", 0.1449, 0.2147, 0.4416], ["Al", "2i", 0.3514, 0.7996, 0.0452], ["O", "2i", 0.0528, 0.9967, 0.2446], ["O", "2i", 0.285, 0.2659, 0.7605], ["O", "2i", 0.4179, 0.3496, 0.2192]]}}, "values": {"formation_energy_eV_per_atom": -2.663, "energy_above_hull_meV_per_atom": 45, "band_gap_eV": 1.81, "gap_is_direct": false, "least_direct_gap_eV": 1.96, "density_g_per_cm3": 4.58, "volume_Å3_per_atom": 9.42, "magnetic_order": "antiferromagnetic", "kind_of_order_is_decided_in_this_method": true, "net_moment_μB_per_formula_unit": 0.0, "dimensions_of_bonding": 3, "is_polar": false, "nearest_neighbours_Å": {"Al–O": 1.84, "Mn–O": 1.88}, "neighbours": {"Mn": "6 O at 1.88 to 2.38 Å [MnO₆ octahedron, uneven bonds, angles 74 to 102°]", "Al": "6 O at 1.84 to 2.00 Å [AlO₆ octahedron, angles 78 to 103°]", "O1": "2 Al at 1.90 and 2.00 Å and 2 Mn at 1.95 and 1.99 Å", "O2": "2 Al at 1.85 and 1.97 Å and 2 Mn at 1.94 and 2.16 Å", "O3": "2 Al at 1.84 and 1.93 Å and 2 Mn at 1.88 and 2.38 Å"}, "shortest_distances_of_other_pairs_Å": {"Mn–Al": 2.73, "Al–Al": 2.81, "Mn–Mn": 2.82}, "lowest_mixture_of_other_formulas": [{"formula": "Al2O3", "space_group": "R-3c", "share_of_atoms": 0.5, "formation_energy_eV_per_atom": -3.397, "structure_is_from": "the Materials Project"}, {"formula": "Mn2O3", "space_group": "Pbca", "share_of_atoms": 0.5, "formation_energy_eV_per_atom": -2.018, "structure_is_from": "the Materials Project"}], "energy_above_that_mixture_meV_per_atom": 45}, "notes_on_the_results": {"notes": ["Through its 6 O, Mn shares a face with 1 Al, edges with 3 Mn, and corners with 9 Al. Through its 6 O, Al shares a face with 1 Mn, edges with 3 Al, and corners with 9 Mn.", "Learned potentials relaxed some other structures of this formula and put them higher, and DFT didn't calculate them. The nearest are in space groups Pnma and P6_3/mmc, and are estimated to lie about 105 and 205 meV per atom higher.", "Occupations of the d shells' natural orbitals, out of 1 for each spin, with U = 1.7 eV on Mn: Mn, majority 1.00 × 2, 0.99 × 2, 0.46 and minority 0.25, 0.14, 0.09, 0.07, 0.06.", "The electrons with a U may settle in several states, and this is the lowest that a search found in this cell.", "The band gap is indirect, from Γ to a point near k = (0.31, 0.14, −0.45). The least direct gap lies at the zone-boundary point k = (0, 0.5, 0.5). Here k is in the reciprocal axes of the conventional cell."]}, "run_times": {"relaxation_and_ground_state": ["r²SCAN+U single point, 12 runs (10 atoms, spin-polarised): from 11 s (120 k-points, light settings) to 20 s (144 k-points, light settings) on 4 vCPUs (AMD EPYC), summing to 2.8 min.", "r²SCAN+U single point, 16 runs (spin-polarised): from 7 s (20 atoms, 60 k-points, light settings) to 19 s (10 atoms, 432 k-points) on 16 vCPUs (AMD EPYC), summing to 2.5 min.", "r²SCAN+U search for the lowest filling of the orbitals, 2 runs (10 atoms, 3×3×3 k-mesh, spin-polarised, light settings): 9 to 15 s each on 4 vCPUs (AMD EPYC).", "r²SCAN+U relaxation, 3 runs (spin-polarised, 7 steps): from 14 s (10 atoms, 120 k-points) to 20 s (20 atoms, 60 k-points) on 16 vCPUs (AMD EPYC), summing to 48 s.", "r²SCAN+U single point with band energies, 3 runs (10 atoms, 432 k-points, spin-polarised): from 19 s (bands at 37 k-points) to 31 s (bands at 323 k-points) on 16 vCPUs (AMD EPYC), summing to 70 s.", "Together these used 85 vCPU-minutes."]}}